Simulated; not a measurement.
{"formula": "In2Po5", "space_group": "C2/m", "property": "Bader charges", "method": {"name": "r²SCAN+rVV10, with Bader's analysis of the density", "program": "our DFT code", "known_error": "In our tests on over 100 crystals, our DFT code's and VASP's mean charges of an element differed by 0.01 e in the median, and by about 0.3 e at most, in perchlorates, where our DFT code's match a calculation with all the electrons."}, "notes": ["Sites are numbered by element in the order of the structure's list, and are given only where an element's atoms differ by 0.05 e or more.", "A Bader charge is not an oxidation state: in a salt it's usually smaller, and in an alloy it also counts how the atoms share the space.", "Our own script averages the atoms' charges, and gives any maximum of the density on a bond between two like atoms of a non-metal or metalloid to those atoms.", "The values leave out spin–orbit coupling.", "The remaining notes are on the crystal's structure and ground state.", "Nearly all the compounds of Po from which the hull is built are copies of like elements' compounds, so a missing competing phase is likelier than usual.", "Without spin–orbit coupling, the gap in r²SCAN+rVV10 of a compound of Pb, Bi or Po can be far wider than the real one, as it is in PbTe and Bi₂Te₃.", "With spin–orbit coupling a gap in r²SCAN+rVV10 is usually too narrow, so it needn't be nearer the real one than the gap without."], "structure": {"cell": {"a": 13.767, "b": 4.483, "c": 10.175, "beta": 124.05}, "sites": [["In", "4i", 0.3825, 0, 0.597], ["Po", "2a", 0, 0, 0], ["Po", "4i", 0.1795, 0, 0.6248], ["Po", "4i", 0.3944, 0, 0.1084]], "relaxed_in": "r²SCAN+rVV10", "starting_structure": "a guess, made by putting other elements into another crystal's structure, with its cell estimated from like compounds, by learned potentials and a fit to DFT's volumes"}, "values": {"mean_charges_e": {"In": 0.63, "Po": -0.25}, "charges_of_unlike_sites_e": {"Po1": 0.1, "Po2": -0.43, "Po3": -0.26}, "mean_basin_volumes_Å3": {"In": 25.2, "Po": 41.9}}, "ground_state": {"method": "r²SCAN+rVV10", "program": "our DFT code", "energy_above_hull_meV_per_atom": 0, "magnetic_order": "none"}, "run_times": {"this_property": ["Our DFT code, r²SCAN+rVV10 single point with Bader charges (7 atoms, 180 k-points): 77 s on 4 vCPUs (Intel Xeon)."]}}